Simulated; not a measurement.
{"formula": "Sr3Pd2P3", "space_group": "Cmcm", "property": "plasma frequency and Fermi velocity", "method": {"name": "r²SCAN", "program": "The DFT code and BoltzTraP2 26.3.1", "known_error": "In our tests on 28 metals, its plasma frequencies missed the measured ones by 13% in the median and were mostly too high, most of all in the magnets Fe and FeSn, at 1.7 and 2.6 times the measured."}, "notes": ["BoltzTraP2 interpolated the bands from 740 irreducible k-points. The sums over the Fermi surface are at 300 K, without spin–orbit coupling. The plasma frequency is Drude's, unscreened. All electrons are taken to have one mean free path λ, which isn't calculated. Correlations that make electrons heavier are left out."], "structure": {"cell": {"a": 4.235, "b": 11.069, "c": 15.521}, "sites": [["Sr", "4c", 0, 0.057, 0.25], ["Sr", "8f", 0, 0.3486, 0.0945], ["Pd", "8f", 0, 0.3642, 0.6169], ["P", "4c", 0, 0.7647, 0.25], ["P", "8f", 0, 0.0692, 0.0528]], "relaxed_in": "r²SCAN", "starting_structure": "a calculated one from the Alexandria database"}, "values": {"plasma_frequency_eV": 2.46, "rms_fermi_velocity_1e5_m_per_s": 4.08, "resistivity_times_mean_free_path_1e-16_ohm_m2": 38.2, "lowest_plasma_frequency_eV": 1.11, "highest_plasma_frequency_eV": 3.65, "resistivity_times_mean_free_path_along_best_axis_1e-16_ohm_m2": 19.4, "resistivity_times_mean_free_path_along_worst_axis_1e-16_ohm_m2": 88.1}, "ground_state": {"method": "r²SCAN", "program": "dft", "energy_above_hull_meV_per_atom": 34, "magnetic_order": "none"}, "notes_on_the_results": {"notes": ["The plasma frequency is 3.65 eV along a, 1.89 along c and 1.11 along b, with a root mean square of 2.46. On their own k-mesh, these sums have 0.32 states per eV and atom at the Fermi level.", "The resistivity times λ is 19.4 × 10⁻¹⁶ Ω m² along a, 64.0 along c and 88.1 along b, with a harmonic mean of 38.2."]}, "run_times": {"this_property": ["r²SCAN single point with band energies, 7 runs (16 atoms, 180 k-points): from 15 s (bands at 54 k-points) to 56 s (bands at 740 k-points) on 16 vCPUs (AMD EPYC), summing to 4.3 min.", "BoltzTraP2, band interpolation and Boltzmann transport, 4 runs (16 atoms, 6 bands): from 3 s (54 irreducible k-points) to 6 s (740 irreducible k-points) on 4 vCPUs (AMD EPYC), summing to 16 s.", "Together these used 70 vCPU-minutes."]}}